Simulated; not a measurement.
{"material": "amorphous SiO₂/largely crystalline HfO₂ with an oxide layer of 75% Ac and 25% Gd", "family": "dipole layers between amorphous silica and largely crystalline hafnia", "design": {"dopant": "Gd", "codopant": "Ac", "share": 75}, "added_cations_1e14_per_cm2": {"Ac": 5.44, "Gd": 1.81}, "method": "Learned potentials made this structure. NEP89 quenched the two films, and PET-MAD relaxed them, and then, with every mass set to 25 u, melted the middle of the stack at 5000 K, held it at 3200 K for 4.5 ps, cooled it to 1400 K in 9 ps and then to 100 K, and relaxed it. r²SCAN in VASP at 420 eV (PAW, Γ point, dipole correction) then relaxed it for up to 12 steps, towards 0.12 eV/Å. Atoms tagged 0 stayed where the potentials put them, and those tagged 2 moved as one body. A threshold shift is the vacuum step of a blank, which is the same stack with a layer of HfO₂, less this stack's. The learned potential is poor for open 4f shells, so it melted Y in place of Gd, and only the DFT relaxation tells the two apart. There Gd is trivalent, with its 4f electrons held in the core, so their levels are left out of the gap. Our DFT code has no PAW file of Eu, Gd or Yb with 4f in the core, so VASP calculated these cells. The undoped ones are our DFT code's.", "check_against_measurements": "This method missed its check: for six elements, differences between mean shifts were 0.32 V off, where 0.25 was allowed and predicting no change gives 0.44. That supports a large change's direction, and not its size. The other quantities are unchecked. No measured shift was compared for Ac. Measured with Gd alone, in other stacks: about −0.35 V from a cap of unknown dose, though +0.11 V without the gate's silicon overlayer (Caraveo-Frescas et al., Applied Physics Letters, 2012).", "limits": "There is no silicon channel, gate metal or fixed charge, and the layer was put at the interface by hand. The potentials have no explicit long-range electrostatics. PET-MAD's energies favour large dipoles more than r²SCAN's do, so it probably exaggerates differences between layers. The slab's free faces can set its gap. The melt's height is fixed by an assumed volume for each oxide, which the added thickness mostly repeats.", "note": "This is one small glass. Its step scatters from glass to glass by 0.6 to 1.2 V, depending on the layer, so only the mean of many is a prediction. A state's shares are of its weight inside VASP's PAW spheres, and another division would give other shares.", "zero_of_the_shifts": "The blank only adds HfO₂ to HfO₂, which should shift nothing, yet its vacuum step lies 0.26 ± 0.05 V from that of the stack with no layer, for an unknown cause. So the zero of these shifts is unsure by about that much, and those from the blank were mostly more negative than the measured ones.", "threshold_shift_of_all_cells_V": {"mean": -0.62, "standard_error": 0.065, "cells": 128, "mean_from_the_stack_with_no_layer": -0.355}, "r2SCAN": {"vacuum_step_hafnia_less_silica_eV": -0.277, "slab_gap_eV": 3.398, "highest_filled_state_shares": {"O": 0.94, "Si": 0.0, "Hf": 0.05, "Ac": 0.0, "Gd": 0.0}, "lowest_empty_state_shares": {"O": 0.36, "Si": 0.05, "Hf": 0.16, "Ac": 0.34, "Gd": 0.09}, "threshold_shift_V": -0.27, "largest_force_left_eV_per_angstrom": 0.083, "dopants": {"Ac": {"effective_coordination_number": 4.94, "oxygen_bond_angstrom": 2.499, "share_of_its_oxygens_on_Si": 0.46, "share_of_its_oxygens_on_Hf": 0.54}, "Gd": {"effective_coordination_number": 5.16, "oxygen_bond_angstrom": 2.283, "share_of_its_oxygens_on_Si": 0.42, "share_of_its_oxygens_on_Hf": 0.67}}, "Si_O_Si_bridges": 43, "oxygens_on_one_Si": 11, "O_O_bonds": 0}, "structure_from_the_learned_potentials": {"cell_angstrom": [10.5, 10.5, 30.0], "elements": "O O Si Si O O O O O Si O O O Si Si Si O O Si O Si O O Si O Si O Si O O O O O O O Si Si O Si O Si Si Si O O O Si Si O Si O O O O Si O O Si O O O O O O Si O O O O O Si O Hf O O O O Hf Hf Hf O O O O O Hf O Hf O Hf O O O O Hf Hf O O Hf O O O Hf Hf Hf O O O O Hf O O Hf O O Hf Hf O O O O O O O O Hf O Hf O O O O Hf O O O Hf Hf O Hf O O Hf O O O Ac Ac Ac Ac O O O Ac O O O Gd O Gd O O Ac O", "tags": "01011100010100111110101100111011011000000010000101000001101110110101001122121222111121212111222212121112122211222112112212211112111212212221121211111111111111111111", "positions_angstrom": [[4.548, 9.423, 6.381], [9.852, 3.502, 9.449], [1.286, 8.733, 8.99], [0.525, 2.46, 9.87], [1.691, 2.419, 13.177], [3.311, 1.106, 10.956], [8.358, 1.677, 8.551], [8.595, 7.397, 7.844], [8.01, 4.345, 7.656], [5.174, 6.501, 10.15], [7.079, 8.586, 5.891], [0.268, 1.329, 11.037], [4.397, 6.359, 8.768], [4.321, 5.8, 7.271], [4.993, 8.384, 12.264], [6.071, 9.339, 14.727], [8.964, 8.768, 10.066], [8.259, 4.501, 12.067], [7.837, 5.811, 11.144], [0.946, 1.65, 8.533], [9.383, 7.453, 9.252], [2.76, 8.645, 8.302], [5.86, 1.326, 9.814], [4.386, 4.423, 11.977], [8.089, 6.135, 5.665], [7.242, 4.876, 6.312], [9.315, 1.556, 16.728], [4.291, 1.959, 9.936], [3.063, 6.425, 17.31], [6.336, 0.711, 5.409], [5.927, 9.546, 13.014], [4.215, 5.84, 11.235], [6.229, 2.314, 7.448], [8.91, 4.709, 19.479], [3.045, 4.596, 12.887], [0.662, 1.818, 6.922], [0.393, 9.435, 6.315], [3.767, 2.085, 8.383], [6.037, 2.273, 5.851], [2.039, 2.406, 6.346], [8.977, 3.139, 8.12], [6.831, 1.205, 8.449], [1.827, 1.584, 11.698], [0.237, 0.528, 6.016], [6.647, 10.227, 7.828], [4.456, 2.57, 5.71], [3.451, 2.866, 6.966], [1.893, 9.182, 12.068], [1.895, 8.942, 5.874], [1.678, 4.014, 13.457], [9.952, 2.892, 6.837], [6.951, 3.549, 5.339], [3.434, 4.455, 7.248], [9.718, 8.455, 5.722], [8.378, 7.651, 6.257], [4.561, 3.312, 10.807], [1.795, 3.058, 10.688], [3.227, 8.516, 6.728], [9.066, 6.154, 10.188], [0.297, 4.678, 12.912], [1.743, 4.276, 15.029], [3.613, 6.975, 6.401], [5.216, 2.894, 17.781], [7.521, 6.942, 12.248], [6.135, 9.835, 6.331], [6.551, 5.638, 10.167], [0.512, 7.299, 9.167], [0.953, 8.207, 12.937], [0.296, 9.447, 7.928], [5.799, 5.492, 6.705], [9.264, 4.502, 13.398], [1.512, 9.278, 10.495], [1.504, 0.156, 23.131], [5.338, 8.91, 22.652], [4.228, 7.464, 20.138], [0.135, 0.159, 24.604], [9.376, 7.198, 20.33], [9.341, 1.905, 24.231], [1.503, 7.156, 23.13], [9.341, 8.904, 24.234], [8.772, 0.469, 13.163], [5.04, 5.52, 15.703], [0.476, 2.353, 18.879], [6.633, 0.065, 21.029], [5.384, 7.159, 24.61], [7.855, 6.616, 19.109], [8.195, 0.155, 24.659], [5.309, 5.493, 20.619], [2.616, 1.906, 22.847], [10.447, 5.418, 20.586], [1.678, 8.756, 18.941], [1.355, 7.063, 20.95], [0.136, 7.158, 24.604], [8.195, 3.656, 24.658], [4.088, 8.904, 24.235], [6.752, 7.156, 23.136], [3.691, 4.854, 19.581], [0.088, 5.411, 22.647], [9.388, 7.402, 15.627], [7.864, 1.906, 22.848], [1.821, 0.426, 16.882], [2.674, 3.755, 17.4], [1.149, 5.048, 16.78], [1.503, 3.656, 23.13], [5.709, 8.969, 20.296], [8.195, 7.155, 24.661], [5.384, 0.158, 24.608], [7.864, 5.407, 22.847], [9.875, 4.307, 16.844], [2.252, 3.362, 19.373], [7.866, 8.905, 22.848], [5.384, 3.658, 24.61], [4.088, 5.405, 24.236], [6.51, 0.33, 15.247], [1.278, 3.895, 21.017], [4.088, 1.904, 24.237], [4.599, 4.751, 17.475], [7.062, 8.464, 18.944], [0.089, 8.91, 22.647], [5.338, 5.41, 22.653], [9.896, 10.0, 19.082], [0.135, 3.657, 24.602], [2.943, 3.656, 24.658], [6.66, 7.012, 20.948], [1.29, 10.471, 20.904], [1.266, 0.408, 18.818], [6.304, 3.817, 20.928], [6.753, 0.155, 23.136], [5.174, 10.343, 18.838], [7.703, 1.824, 18.829], [4.614, 9.095, 15.423], [2.943, 0.155, 24.659], [9.211, 2.958, 18.177], [0.088, 1.91, 22.645], [2.617, 8.906, 22.844], [6.103, 5.6, 18.654], [9.34, 5.406, 24.232], [6.752, 3.656, 23.136], [5.337, 1.911, 22.652], [2.565, 7.021, 19.194], [3.006, 1.553, 19.275], [2.942, 7.155, 24.657], [0.193, 8.83, 20.553], [2.616, 5.406, 22.846], [7.165, 8.134, 14.977], [8.83, 5.79, 14.349], [3.122, 7.24, 14.924], [9.104, 8.839, 12.301], [7.041, 1.83, 13.112], [8.02, 10.204, 17.552], [1.119, 5.435, 18.876], [8.712, 7.146, 17.387], [5.642, 4.206, 12.981], [4.162, 0.891, 16.959], [9.652, 9.317, 15.488], [5.402, 8.029, 10.732], [4.992, 7.191, 13.356], [6.518, 5.94, 14.146], [1.694, 0.168, 12.677], [5.912, 1.859, 20.037], [8.889, 3.092, 14.075], [0.767, 6.812, 15.829], [0.061, 1.002, 14.842], [3.438, 8.799, 12.339]]}, "structure_after_r2SCAN": {"cell_angstrom": [10.5, 10.5, 30.0], "elements": "O O Si Si O O O O O Si O O O Si Si Si O O Si O Si O O Si O Si O Si O O O O O O O Si Si O Si O Si Si Si O O O Si Si O Si O O O O Si O O Si O O O O O O Si O O O O O Si O Hf O O O O Hf Hf Hf O O O O O Hf O Hf O Hf O O O O Hf Hf O O Hf O O O Hf Hf Hf O O O O Hf O O Hf O O Hf Hf O O O O O O O O Hf O Hf O O O O Hf O O O Hf Hf O Hf O O Hf O O O Ac Ac Ac Ac O O O Ac O O O Gd O Gd O O Ac O", "tags": "01011100010100111110101100111011011000000010000101000001101110110101001122121222111121212111222212121112122211222112112212211112111212212221121211111111111111111111", "positions_angstrom": [[4.548, 9.423, 6.381], [9.857, 3.497, 9.444], [1.286, 8.733, 8.99], [0.535, 2.462, 9.882], [1.747, 2.401, 13.181], [3.295, 1.067, 10.926], [8.358, 1.677, 8.551], [8.595, 7.397, 7.844], [8.01, 4.345, 7.656], [5.212, 6.464, 10.126], [7.079, 8.586, 5.891], [0.269, 1.327, 11.035], [4.397, 6.359, 8.768], [4.321, 5.8, 7.271], [5.004, 8.327, 12.222], [5.987, 9.312, 14.674], [8.962, 8.768, 10.08], [8.253, 4.456, 12.009], [7.826, 5.773, 11.112], [0.946, 1.65, 8.533], [9.38, 7.46, 9.266], [2.76, 8.645, 8.302], [5.853, 1.301, 9.796], [4.392, 4.385, 11.968], [8.089, 6.135, 5.665], [7.242, 4.876, 6.312], [9.182, 1.52, 16.69], [4.285, 1.927, 9.935], [2.952, 6.335, 17.281], [6.336, 0.711, 5.409], [5.936, 9.486, 12.966], [4.259, 5.786, 11.203], [6.229, 2.314, 7.448], [8.787, 4.655, 19.416], [3.039, 4.599, 12.842], [0.662, 1.818, 6.922], [0.393, 9.435, 6.315], [3.767, 2.085, 8.383], [6.037, 2.273, 5.851], [2.039, 2.406, 6.346], [8.977, 3.139, 8.12], [6.831, 1.205, 8.449], [1.829, 1.551, 11.701], [0.237, 0.528, 6.016], [6.647, 10.227, 7.828], [4.456, 2.57, 5.71], [3.451, 2.866, 6.966], [1.918, 9.153, 12.049], [1.895, 8.942, 5.874], [1.667, 4.01, 13.396], [9.952, 2.892, 6.837], [6.951, 3.549, 5.339], [3.434, 4.455, 7.248], [9.718, 8.455, 5.722], [8.378, 7.651, 6.257], [4.575, 3.261, 10.813], [1.817, 3.047, 10.684], [3.227, 8.516, 6.728], [9.072, 6.155, 10.192], [0.285, 4.609, 12.788], [1.688, 4.4, 14.945], [3.613, 6.975, 6.401], [5.089, 2.842, 17.703], [7.454, 6.886, 12.213], [6.135, 9.835, 6.331], [6.572, 5.576, 10.092], [0.512, 7.299, 9.167], [1.039, 8.145, 12.942], [0.296, 9.447, 7.928], [5.799, 5.492, 6.705], [9.264, 4.489, 13.335], [1.484, 9.283, 10.488], [1.32, 0.092, 23.044], [5.155, 8.846, 22.565], [4.099, 7.386, 20.059], [-0.049, 0.096, 24.517], [9.248, 7.14, 20.243], [9.157, 1.841, 24.144], [1.319, 7.092, 23.043], [9.157, 8.84, 24.147], [8.774, 0.413, 13.189], [4.937, 5.409, 15.672], [0.349, 2.266, 18.832], [6.437, -0.012, 20.965], [5.2, 7.095, 24.523], [7.718, 6.548, 19.052], [8.012, 0.091, 24.572], [5.169, 5.433, 20.542], [2.432, 1.842, 22.76], [10.31, 5.361, 20.51], [1.553, 8.675, 18.89], [1.211, 6.996, 20.884], [-0.048, 7.094, 24.518], [8.011, 3.592, 24.571], [3.904, 8.84, 24.148], [6.568, 7.092, 23.049], [3.548, 4.766, 19.545], [-0.096, 5.348, 22.56], [9.322, 7.359, 15.628], [7.68, 1.842, 22.761], [1.698, 0.37, 16.854], [2.525, 3.685, 17.345], [1.037, 5.005, 16.753], [1.319, 3.592, 23.043], [5.565, 8.893, 20.2], [8.011, 7.091, 24.574], [5.2, 0.094, 24.522], [7.68, 5.343, 22.76], [9.787, 4.238, 16.813], [2.108, 3.289, 19.308], [7.682, 8.841, 22.761], [5.2, 3.594, 24.523], [3.904, 5.341, 24.149], [6.386, 0.325, 15.183], [1.122, 3.834, 20.942], [3.904, 1.84, 24.15], [4.459, 4.684, 17.439], [6.952, 8.394, 18.901], [-0.095, 8.846, 22.56], [5.154, 5.346, 22.566], [9.8, 9.943, 19.015], [-0.049, 3.593, 24.516], [2.759, 3.593, 24.571], [6.514, 6.941, 20.89], [1.157, 10.39, 20.852], [1.158, 0.342, 18.795], [6.16, 3.769, 20.88], [6.569, 0.091, 23.05], [5.046, 10.227, 18.738], [7.576, 1.782, 18.797], [4.512, 9.054, 15.329], [2.76, 0.091, 24.572], [9.086, 2.881, 18.137], [-0.096, 1.847, 22.558], [2.433, 8.842, 22.757], [5.965, 5.534, 18.598], [9.156, 5.342, 24.145], [6.568, 3.592, 23.049], [5.153, 1.847, 22.565], [2.429, 6.947, 19.144], [2.888, 1.496, 19.223], [2.758, 7.092, 24.57], [0.053, 8.758, 20.467], [2.432, 5.342, 22.759], [7.094, 8.126, 14.975], [8.876, 5.822, 14.244], [3.006, 7.119, 14.844], [9.089, 8.766, 12.366], [7.053, 1.82, 13.104], [7.882, 10.142, 17.489], [0.989, 5.375, 18.825], [8.563, 7.042, 17.337], [5.625, 4.144, 12.99], [4.058, 0.802, 16.859], [9.605, 9.249, 15.443], [5.436, 7.986, 10.688], [4.961, 7.134, 13.315], [6.486, 5.898, 14.183], [1.706, 0.137, 12.671], [5.72, 1.804, 19.953], [8.891, 3.108, 14.061], [0.674, 6.79, 15.874], [0.054, 0.969, 14.868], [3.474, 8.805, 12.212]]}, "run_times": ["melt and quench of 2 cells with the learned potential PET-MAD, 64 runs (164 atoms): 2,941 to 5,178 s each on 4 vCPUs (AMD EPYC, Intel Xeon).", "r²SCAN relaxation in VASP, 128 runs (164 atoms): 1,108 to 4,688 s each on 16 vCPUs (AMD EPYC, Intel Xeon).", "HSE06 single point in VASP, 4 runs (164 atoms): 1,620 to 2,258 s each on 16 vCPUs (AMD EPYC, Intel Xeon)."]}